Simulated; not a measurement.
{"formula": "VMn", "space_group": "Pm-3m", "property": "magnetic moments under pressure", "method": {"name": "r²SCAN, from cells of slightly less and more volume with the shape and atoms relaxed, at 0 K", "program": "dft", "known_error": "In our tests of r²SCAN on three strongly magnetic metals, the net moment's fall with pressure was within 12% of the measured one in two of them, but three times too small in YFe₂, and in 29 crystals whose d ln m/d ln V was 1 or more, another meta-GGA found no magnetic order in half, and typically differed by a factor of two in the rest."}, "notes": ["r²SCAN can give V, Cr or Mn moments that are too large, or that the real metal lacks, and may then make it far too soft. In one test, on ten metals in which a third or more of the atoms were of those elements and had at least 1 μB, three bulk moduli were 24 to 43% below the measured ones, and the rest within 18%.", "The remaining notes are on the crystal's structure and ground state.", "r²SCAN can give a metal moments that are too large, or that the real one lacks, and can choose the wrong order.", "r²SCAN's large moments on V made several metals' volumes over 5% too large in our tests."], "caution": "The crystal's structure or ground state is in some doubt; see the notes after the results.", "structure": {"cell": {"a": 2.975}, "sites": [["V", "1a", 0, 0, 0], ["Mn", "1b", 0.5, 0.5, 0.5]], "relaxed_in": "r²SCAN", "starting_structure": "a measured one from the Crystallography Open Database"}, "values": {"log_moment_slope_with_log_volume": 1.97, "hydrostatic_bulk_modulus_GPa": 89.9}, "ground_state": {"method": "r²SCAN", "program": "dft", "energy_above_hull_meV_per_atom": 0, "magnetic_order": "ferrimagnetic"}, "notes_on_the_results": {"notes": ["With 2% less and more volume (steps of 0.02 in ln V), and the shape and atoms relaxed, in the same magnetic order, the pressure changes by +1.87 and −1.72 GPa, which is a bulk modulus of 89.9 GPa.", "The integral of the spin density's size, which is 2.55 μB per atom, changes by −4.06% when squeezed and by +3.81% when stretched, so d ln m/d ln V is 1.97. The net moment changes by −0.023 and +0.020 μB per formula unit.", "The remaining notes are on the crystal's structure and ground state.", "Its volume ends 8% larger than in the measured structure from which it began, which is beyond the usual error.", "Learned potentials relaxed some other structures of this formula and put them higher, and DFT didn't calculate them, so one may still be lower."]}, "run_times": {"this_property": ["r²SCAN relaxation in a fixed cell, 3 runs (2 atoms, 8,788 k-points, spin-polarised, 1 step): 17 to 35 s each on 4 vCPUs (AMD EPYC), summing to 69 s."]}}